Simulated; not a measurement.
{"reaction": "[Ti(OH)₄(H₂O)₂] + C₄H₇NO₄ ⇌ [Ti(C₄H₅NO₄)(OH)₂(H₂O)] + 3 H₂O", "what": "Exchange of hydroxide, oxide or water for C₄H₇NO₄, to give Ti(IV) with 1 × iminodiacetate, at a net charge of 0", "ligand": {"name": "iminodiacetate", "as_a_neutral_molecule": "C₄H₇NO₄", "SMILES_without_its_movable_protons,_and_with_its_donors_numbered": "[NH:1](CC([O-:4])=[O:5])CC([O-:2])=[O:3]"}, "about": "An equilibrium in water at 25 °C and infinite dilution, of the sort that decides what wet etches, cleans and polishes dissolve and keep in solution. A complex here has one central atom, and is given in its lowest form found, with whatever number of bound waters that has. Ions and ligands are crossed to fill series, so many of these species would really precipitate, polymerise or react further, or form too slowly to be seen, and none of that is considered.", "series": ["Exchange of hydroxide, oxide or water for C₄H₇NO₄, to give M(IV) with 1 × iminodiacetate, at a net charge of 0", "Exchange of hydroxide, oxide or water for L, with a charge of 0, to give Ti(IV) with 1 × L, at a net charge of 0", "Exchange of hydroxide, oxide or water for C₄H₇NO₄, to give Ti(IV) with n × iminodiacetate, at a net charge of 0", "Exchange of hydroxide, oxide or water for C₄H₇NO₄, to give Ti(IV) with 1 × iminodiacetate, at a net charge of q"], "method": {"solvent": "There are two models of the water, both inside a continuum. The fuller one gives each solute 12 explicit outer waters, beyond any that are bound to its centre. The other has no outer waters. The continuum has no hydrogen bonds, and hydrates small or highly charged ions too weakly, so without outer waters a reaction that neutralises charge is often too favourable by many powers of ten.", "structures": "The learned potential OrbMol-v2, with a cheap continuum and corrections from DFT, searched the number of bound waters, the donors, the protons' places, the shape and the conformation. The lowest forms were then relaxed in B3LYP-D4 by PySCF, in C-PCM water with SMD's radii, with def2-SVP on H to F, def2-TZVP on heavier atoms (less the main groups' f functions), and diffuse functions on N, chalcogens and halogens. They were ranked by their free energy in ωB97M-V, the main method, less 8 kJ/mol for each bound water, which is our estimate of its gain from outer waters. The lowest was given outer waters, as were any close second and any likely form with one or two more bound waters, which may last only among outer ones. The lowest of those was then taken, by that method and the potential's vibrations, or by DFT's own where those were in doubt. It's used in every method. The model with no outer waters uses the form from which that cluster was begun, which needn't be its own lowest. Except under its clusters, a species is described below as it is with no outer waters.", "outer_waters": "The learned potential searched about 250 arrangements of the outer waters on that form, and B3LYP-D4 relaxed the whole of the likeliest cluster in which the solute keeps its protons and ligands. Its vibrations are from one-sided differences of DFT's forces, less the potential's estimate of their anharmonic error. A solute X has the chemical potential of X(H₂O)₁₂, less that of (H₂O)₁₂ at a twelfth of the liquid's concentration. One minimum so stands for the liquid's many arrangements. Bound waters may come off as it relaxes, which leaves more than 12 outer ones, and those further ones are subtracted at water's own chemical potential. The solute's conformation isn't searched again among the waters, so it may keep an inner hydrogen bond that they would really open. A free ligand, or an ion with only water's ligands, usually has the mean of two or three independent searches. Any CCSD(T) value with outer waters is ωB97M-V's, plus what CCSD(T) changes in the reaction without them, in which each proton is for this counted as H₃O⁺ less H₂O. There is none if a species has another form among the waters.", "free_energies": "All methods share the terms for nuclear motion: a rigid rotor with B3LYP-D4's unscaled harmonic vibrations, from differences of its forces, with Grimme's free-rotor entropy for modes under about 100 cm⁻¹. Small imaginary wavenumbers, which waters' nearly free turns often give, count as real. The terms include the spin's multiplicity and the symmetry number, which for a complex and its clusters is that of its donors on the nearest ideal polyhedron, halved if it's chiral and its ligand isn't. A linear complex has the whole molecule's, if that is larger. Other forms, conformers and orbital degeneracy aren't counted. Solutes are at 1 mol/L, and water is the pure liquid.", "stand_ins": "So it searched again, with a closed-shell element standing in for the centre, for the outer waters of [Ti(OH)₄(H₂O)₂], and for the outer waters of [Ti(C₄H₅NO₄)(OH)₂(H₂O)]. DFT relaxed both results with the real element, and the second was taken if it was clearly lower or a new form.", "energies": "Final energies are single points by PySCF, in the def2-TZVPD basis with density fitting, in SMD's continuum of water at 25 °C, with SMD18's radii for Br and I and at least 2 Å for each metal. Elements past Kr have def2's scalar-relativistic core potentials, and there is no other relativity, no spin–orbit coupling and no counterpoise correction. The second continuum is C-PCM, with 1.2 times the van der Waals radii (1.32 Å for H, and at least 2.4 Å for metals) and no surface tensions. The values in a vacuum are on the same structures. There most ions with two or more negative charges don't bind their last electrons, which only the basis holds in. CCSD(T) is a composite estimate of its basis limit in a vacuum, with ωB97M-V's solvation energy added: Hartree–Fock in quadruple zeta, MP2's correlation extrapolated from triple and quadruple zeta (both by PySCF), and Psi4's DLPNO-CCSD(T) less its local MP2 in triple zeta, with its normal cut-offs, but for a tight one on pairs and looser ones on triples. The bases are jun-cc-pV(n+d)Z for H, B to F and Al to Cl, cc-pwCVnZ for the d block, and aug-cc-pwCVnZ less its highest diffuse shell for the heavier p block, with core potentials from Cu on. The d block's outer cores and the heavier p block's d shells are correlated, and other cores are frozen. On 14 small reactions of ours, the local approximation was 0.014 eV (0.6% of their mean size) from canonical CCSD(T) on average, and at most 0.04 eV (3%), and bound every complex a little too weakly. The local approximation can err more for a metal's oxo ions than for other species. On seven such reactions it was within 0.04 eV of canonical CCSD(T) for four, and off by 1.0, 2.2 and 2.3 powers of ten for the rest, the last being for HMnO₄'s pKa with no outer waters, which it puts at −2.0 against the canonical −4.3 (about 50% off).", "water": "With outer waters, a water molecule's chemical potential is the step from (H₂O)₁₂ to (H₂O)₁₃, by the means of about 16 searches of each. Without them, it's that of one molecule in the continuum, at 55.34 mol/L.", "properties": "Charges, spins and Wiberg's bond orders are of ωB97M-V's orbitals in SMD, in intrinsic atomic orbitals that are built on the free atoms' Hartree–Fock orbitals. The frontier levels are that calculation's too, where the lowest empty one is often a diffuse state, and the dipole is about the centre of mass.", "tests": "Of 464 species that were searched again with twice the starts, 13 came out over 14 kJ/mol lower with outer waters, which is 2.5 powers of ten in a constant, and 13 as much higher. The largest fall was 25 kJ/mol. Of 925 searches of outer waters on ions that had several, 1 ended over 25 kJ/mol above their middle one, or the lower of two. Such a stray is left out, but wouldn't be noticed in a complex with a ligand, which nearly always has only one. In 189 reactions with no outer waters, ωB97M-V/def2-QZVPPD was 2.9 kJ/mol from the main method on average (4.2% of their free energies' mean size). In 189 reactions with no outer waters, ωB97M-V by Psi4 was 0.9 kJ/mol from the main method on average (1.3% of their free energies' mean size).", "runs": "The runs below include those on rival forms, whose warnings needn't apply to the forms that are used."}, "results": [{"model": "with 12 outer waters", "equation": "[Ti(OH)₄(H₂O)₂] + C₄H₇NO₄ ⇌ [Ti(C₄H₅NO₄)(OH)₂(H₂O)] + 3 H₂O", "known_error": "We found too few measured constants of this sort to check it. As a rough guide, this is the check of our binding constants. Against 553 binding constants that were measured, or follow from measured constants, ωB97M-V's values with 12 outer waters were 2.5 powers of ten off on average (50% of their mean size), with a mean error of +1.8.", "scatter": "Independent searches of one solute's outer waters scatter by about 6 kJ/mol, which here is a standard deviation of about 1.4 in the value.", "log₁₀ K of exchange": {"ωB97M-V": 13.3, "PBE0-D3(BJ)": 15.0, "r²SCAN-D4": 12.2, "CCSD(T)": 15.2}, "agreement": "The 4 methods agree in sign, and span 3.0, or 23% of ωB97M-V's value. They share the structures and the model of the water, whose errors aren't in that spread."}, {"model": "with no outer waters", "equation": "[Ti(OH)₄(H₂O)₂] + C₄H₇NO₄ ⇌ [Ti(C₄H₅NO₄)(OH)₂(H₂O)] + 3 H₂O", "known_error": "We found too few measured constants of this sort to check it. As a rough guide, this is the check of our binding constants. Against 553 binding constants that were measured, or follow from measured constants, ωB97M-V's values with no outer waters were 9.3 powers of ten off on average (185% of their mean size), with a mean error of +9.3.", "log₁₀ K of exchange": {"ωB97M-V": 14.8, "PBE0-D3(BJ)": 15.5, "r²SCAN-D4": 13.5, "LC-ωPBE-D3(BJ)": 16.5, "CCSD(T)": 16.7}, "agreement": "The 5 methods agree in sign, and span 3.2, or 22% of ωB97M-V's value. They share the structures and the model of the water, whose errors aren't in that spread.", "in_another_continuum": {"ωB97M-V in C-PCM": 16.8}}], "free_energy's_parts_kJ_per_mol": {"ωB97M-V energy in a vacuum": -108.7, "ωB97M-V SMD solvation": 56.7, "B3LYP-D4 nuclear motion, with spin and symmetry": -32.6, "total with no outer waters": -84.6, "ωB97M-V change to the model with outer waters": 8.7, "total with 12 outer waters": -75.9}, "species": [{"species": "[Ti(OH)₄(H₂O)₂]", "spin": "singlet", "coordination_number": 6, "shape": "distorted octahedral", "opposite_each_other": ["H₂O and OH", "H₂O and OH", "OH and OH"], "bonds_to_the_centre": [{"donor": "OH", "B3LYP-D4_lengths_Å": [1.843, 1.851, 1.873, 1.9], "ωB97M-V_bond_orders": [0.96, 0.92, 0.86, 0.77]}, {"donor": "H₂O", "B3LYP-D4_lengths_Å": [2.32, 2.424], "ωB97M-V_bond_orders": [0.22, 0.17]}], "ωB97M-V_charges_e": {"Ti": 1.49, "OH, on average": -0.43, "H₂O, on average": 0.12}, "most_positive_proton": {"on": "O", "ωB97M-V_charge_e": 0.427, "B3LYP-D4_bond_length_Å": 0.97}, "ωB97M-V_levels_eV": {"highest filled": -10.737, "lowest empty": 0.595}, "ωB97M-V_dipole_D": 10.85, "ωB97M-V_SMD_solvation_energy_kJ_per_mol": -156.3, "CCSD_T1_diagnostic": 0.0224, "B3LYP-D4_zero_point_energy_kJ_per_mol": 260.5, "symmetry_number": 2, "searched": {"relaxations by the learned potential": 264, "constitutions ranked by DFT": 17, "forms that DFT began to relax": 7}, "other_forms": [{"form": "[Ti(OH)₄]", "spin": "singlet", "shape": "tetrahedral", "donors": {"OH": 4}, "free_energy_above_it_with_no_outer_waters_kJ_per_mol": {"ωB97M-V": -23.2, "PBE0-D3(BJ)": -31.7, "r²SCAN-D4": -17.3, "LC-ωPBE-D3(BJ)": -33.4}}, {"form": "[Ti(OH)₄(H₂O)]", "spin": "singlet", "shape": "trigonal bipyramidal", "donors": {"OH": 4, "H₂O": 1}, "free_energy_above_it_with_no_outer_waters_kJ_per_mol": {"ωB97M-V": -15.1, "PBE0-D3(BJ)": -18.9, "r²SCAN-D4": -11.7, "LC-ωPBE-D3(BJ)": -19.8}}], "forms_compared_with_outer_waters": {"about": "Each is from its own search, and as DFT left it. Their free energies are by ωB97M-V and the learned potential's vibrations, and are unsure by about 10 kJ/mol. ", "forms": [{"form": "[Ti(OH)₄(H₂O)₂]", "spin": "singlet", "shape": "octahedral", "donors": {"OH": 4, "H₂O": 2}, "free_energy_kJ_per_mol": 0}, {"form": "[Ti(OH)₄(H₂O)]", "spin": "singlet", "shape": "trigonal bipyramidal", "donors": {"OH": 4, "H₂O": 1}, "free_energy_kJ_per_mol": 0}, {"form": "[Ti(OH)₄]", "spin": "singlet", "shape": "tetrahedral", "donors": {"OH": 4}, "free_energy_kJ_per_mol": 4}]}, "its_clusters_with_outer_waters": [{"hydrogen_bonds_given_to_the_outer_waters": 8, "hydrogen_bonds_taken_from_them": 6, "ωB97M-V_charge_on_them_e": 0.03, "B3LYP-D4_bonds_to_the_centre_Å": {"OH": [1.845, 1.846, 1.859, 1.969], "H₂O": [2.232, 2.536]}, "ωB97M-V_chemical_potential_less_that_with_no_outer_waters_kJ_per_mol": 7.1}, {"hydrogen_bonds_given_to_the_outer_waters": 6, "hydrogen_bonds_taken_from_them": 6, "ωB97M-V_charge_on_them_e": 0.01, "B3LYP-D4_bonds_to_the_centre_Å": {"OH": [1.823, 1.834, 1.872, 1.958], "H₂O": [2.372, 2.415]}, "ωB97M-V_chemical_potential_less_that_with_no_outer_waters_kJ_per_mol": -1.8}]}, {"species": "C₄H₇NO₄", "spin": "singlet", "the_ligands'_movable_protons_are_on": {"amine N": 1, "carboxyl O": 1}, "most_positive_proton": {"on": "O", "ωB97M-V_charge_e": 0.438, "B3LYP-D4_bond_length_Å": 0.977}, "ωB97M-V_most_negative_donor's_charge_e": -0.74, "ωB97M-V_levels_eV": {"highest filled": -10.033, "lowest empty": 0.882}, "ωB97M-V_dipole_D": 14.89, "ωB97M-V_SMD_solvation_energy_kJ_per_mol": -180.3, "CCSD_T1_diagnostic": 0.0157, "B3LYP-D4_zero_point_energy_kJ_per_mol": 326.2, "symmetry_number": 1, "searched": {"relaxations by the learned potential": 440, "constitutions ranked by DFT": 4, "forms that DFT began to relax": 13}, "its_clusters_with_outer_waters": [{"hydrogen_bonds_given_to_the_outer_waters": 3, "hydrogen_bonds_taken_from_them": 6, "ωB97M-V_charge_on_them_e": -0.02, "ωB97M-V_chemical_potential_less_that_with_no_outer_waters_kJ_per_mol": -15.5}, {"hydrogen_bonds_given_to_the_outer_waters": 3, "hydrogen_bonds_taken_from_them": 6, "ωB97M-V_charge_on_them_e": -0.07, "ωB97M-V_chemical_potential_less_that_with_no_outer_waters_kJ_per_mol": -14.1}, {"hydrogen_bonds_given_to_the_outer_waters": 3, "hydrogen_bonds_taken_from_them": 6, "ωB97M-V_charge_on_them_e": -0.05, "ωB97M-V_chemical_potential_less_that_with_no_outer_waters_kJ_per_mol": -10.0}]}, {"species": "[Ti(C₄H₅NO₄)(OH)₂(H₂O)]", "spin": "singlet", "coordination_number": 6, "shape": "distorted octahedral", "opposite_each_other": ["H₂O and carboxyl O of C₄H₅NO₄", "OH and amine N of C₄H₅NO₄", "OH and carboxyl O of C₄H₅NO₄"], "bonds_to_the_centre": [{"donor": "carboxyl O of C₄H₅NO₄", "B3LYP-D4_lengths_Å": [1.962, 2.0], "ωB97M-V_bond_orders": [0.59, 0.51]}, {"donor": "amine N of C₄H₅NO₄", "B3LYP-D4_lengths_Å": [2.296], "ωB97M-V_bond_orders": [0.3]}, {"donor": "OH", "B3LYP-D4_lengths_Å": [1.812, 1.815], "ωB97M-V_bond_orders": [1.05, 1.06]}, {"donor": "H₂O", "B3LYP-D4_lengths_Å": [2.133], "ωB97M-V_bond_orders": [0.33]}], "ωB97M-V_charges_e": {"Ti": 1.47, "C₄H₅NO₄": -1.04, "OH, on average": -0.32, "H₂O": 0.2}, "most_positive_proton": {"on": "O", "ωB97M-V_charge_e": 0.446, "B3LYP-D4_bond_length_Å": 0.971}, "ωB97M-V_levels_eV": {"highest filled": -10.278, "lowest empty": 0.121}, "ωB97M-V_dipole_D": 16.22, "ωB97M-V_SMD_solvation_energy_kJ_per_mol": -187.5, "CCSD_T1_diagnostic": 0.0219, "B3LYP-D4_zero_point_energy_kJ_per_mol": 400.4, "symmetry_number": 0.5, "searched": {"relaxations by the learned potential": 264, "constitutions ranked by DFT": 32, "forms that DFT began to relax": 9}, "other_forms": [{"form": "[TiO(C₄H₅NO₄)(H₂O)₃]", "spin": "singlet", "shape": "pentagonal bipyramidal", "donors": {"amine N of C₄H₅NO₄": 1, "carboxyl O of C₄H₅NO₄": 2, "O": 1, "H₂O": 3}, "free_energy_above_it_with_no_outer_waters_kJ_per_mol": {"ωB97M-V": 14.0, "PBE0-D3(BJ)": 22.7, "r²SCAN-D4": 18.9, "LC-ωPBE-D3(BJ)": 15.6}}, {"form": "[Ti(C₄H₅NO₄)(OH)₂]", "spin": "singlet", "shape": "square pyramidal", "donors": {"amine N of C₄H₅NO₄": 1, "carboxyl O of C₄H₅NO₄": 2, "OH": 2}, "free_energy_above_it_with_no_outer_waters_kJ_per_mol": {"ωB97M-V": 12.3, "PBE0-D3(BJ)": 3.9, "r²SCAN-D4": 9.2, "LC-ωPBE-D3(BJ)": 7.2}}], "B3LYP-D4_harmonic_wavenumbers_cm⁻¹": "48 62 78 102 125 147 189 202 207 240 254 256 282 304 329 329 334 350 399 406 433 468 510 527 554 588 594 648 682 699 724 736 891 934 961 966 990 1072 1133 1241 1297 1307 1324 1342 1366 1402 1431 1453 1578 1674 1691 3070 3073 3130 3133 3534 3739 3784 3800 3822", "B3LYP-D4_atoms_Å": "Ti 0.000 0.000 0.000; N 0.501 -1.760 1.387; C 1.790 -2.312 0.937; C 2.042 -2.005 -0.532; O 1.326 -1.028 -1.017; O 2.888 -2.610 -1.182; C -0.623 -2.711 1.404; C -1.553 -2.501 0.217; O -1.400 -1.370 -0.403; O -2.400 -3.340 -0.088; H 0.617 -1.363 2.320; H 2.603 -1.826 1.499; H 1.863 -3.395 1.112; H -1.226 -2.544 2.310; H -0.278 -3.755 1.422; O 1.130 1.027 0.976; O -1.442 0.482 1.495; O -0.510 1.089 -1.360; H 1.397 1.010 1.908; H -2.383 0.320 1.314; H -1.378 1.343 1.940; H -1.039 0.853 -2.139", "forms_compared_with_outer_waters": {"about": "Each is from its own search, and as DFT left it. Their free energies are by ωB97M-V and the learned potential's vibrations, and are unsure by about 10 kJ/mol. ", "forms": [{"form": "[Ti(C₄H₅NO₄)(OH)₂(H₂O)]", "spin": "singlet", "shape": "octahedral", "donors": {"amine N of C₄H₅NO₄": 1, "carboxyl O of C₄H₅NO₄": 2, "OH": 2, "H₂O": 1}, "free_energy_kJ_per_mol": 0}, {"form": "[TiO(C₄H₅NO₄)(H₂O)₃]", "spin": "singlet", "shape": "pentagonal bipyramidal", "donors": {"amine N of C₄H₅NO₄": 1, "carboxyl O of C₄H₅NO₄": 2, "O": 1, "H₂O": 3}, "free_energy_kJ_per_mol": 7}]}, "its_clusters_with_outer_waters": [{"hydrogen_bonds_given_to_the_outer_waters": 5, "hydrogen_bonds_taken_from_them": 5, "ωB97M-V_charge_on_them_e": 0.1, "B3LYP-D4_bonds_to_the_centre_Å": {"carboxyl O of C₄H₅NO₄": [1.994, 2.033], "amine N of C₄H₅NO₄": [2.307], "OH": [1.818, 1.819], "H₂O": [2.023]}, "ωB97M-V_chemical_potential_less_that_with_no_outer_waters_kJ_per_mol": -29.0}], "the_first_cluster's_B3LYP-D4_atoms_Å": "Ti 0.000 0.000 0.000; N 0.054 -1.905 1.301; C 1.196 -2.716 0.854; C 1.586 -2.388 -0.580; O 1.142 -1.262 -1.038; O 2.315 -3.146 -1.228; C -1.259 -2.566 1.247; C -2.040 -2.138 0.016; O -1.593 -1.111 -0.601; O -3.075 -2.741 -0.326; H 0.229 -1.568 2.249; H 2.073 -2.474 1.475; H 1.008 -3.795 0.951; H -1.857 -2.260 2.119; H -1.175 -3.662 1.270; O 1.324 0.681 1.043; O -1.335 0.612 1.392; O -0.312 1.198 -1.332; H 1.405 0.453 2.005; H -2.340 0.597 1.313; H -1.079 1.199 2.159; H -1.086 1.092 -1.948; O 0.999 3.464 1.650; H 1.264 2.552 1.408; H 0.438 3.735 0.881; O -0.745 2.252 3.393; H -1.655 2.627 3.382; H -0.178 2.859 2.854; O -0.582 3.902 -0.558; H -0.524 2.966 -0.851; H -1.493 4.012 -0.204; O 2.910 -2.365 -3.829; H 2.706 -2.642 -2.905; H 3.460 -3.079 -4.183; O -3.925 0.742 1.295; H -4.147 1.180 0.431; H -4.411 -0.118 1.318; O -5.189 -1.700 1.236; H -4.524 -2.208 0.727; H -5.243 -2.150 2.094; O -3.932 -1.429 -2.651; H -4.886 -1.276 -2.585; H -3.688 -1.903 -1.820; O -4.322 2.173 -0.967; H -3.911 2.976 -0.576; H -3.684 1.841 -1.638; O 1.021 0.034 3.661; H 1.719 0.143 4.324; H 0.391 0.766 3.822; O -3.137 4.242 0.479; H -3.249 3.892 1.396; H -3.497 5.141 0.489; O -2.586 0.956 -2.791; H -3.038 0.071 -2.777; H -2.605 1.249 -3.714; O -3.394 2.922 2.888; H -3.715 2.089 2.467; H -4.085 3.191 3.512"}], "run_times": ["a search by a learned potential (OrbMol-v2, with a cheap continuum), with single points by B3LYP-D4 in C-PCM water in PySCF, 2 runs (3 to 18 atoms): 18 to 147 s each on 8 vCPUs (AMD EPYC).", "relaxation of the likeliest forms by B3LYP-D4 in C-PCM water, in PySCF, 4 runs (15 to 16 atoms): 50 to 390 s each on 8 vCPUs (AMD EPYC, Intel Xeon).", "a search by a learned potential (OrbMol-v2, with a cheap continuum), with single points and forces by B3LYP-D4 in C-PCM water in PySCF (18 atoms): 146 s on 8 vCPUs (Intel Xeon).", "relaxation of the likeliest forms by B3LYP-D4 in C-PCM water, in PySCF (3 atoms): 17 s on 4 vCPUs (AMD EPYC).", "vibrations by B3LYP-D4 in C-PCM water, in PySCF, 3 runs (3 to 12 atoms): 5 to 366 s each on 4 vCPUs (AMD EPYC).", "def2-TZVPD single points in PySCF, in four functionals in SMD water, and in ωB97M-V also in C-PCM and a vacuum, 12 runs (3 to 22 atoms): 11 to 1,128 s each on 4 vCPUs (AMD EPYC).", "vibrations by B3LYP-D4 in C-PCM water, in PySCF, 5 runs (15 to 25 atoms): 174 to 987 s each on 16 vCPUs (AMD EPYC, Intel Xeon).", "a search for forms with more bound waters by a learned potential (OrbMol-v2, with a cheap continuum), with single points by B3LYP-D4 in C-PCM water in PySCF (18 atoms): 66 s on 8 vCPUs (Intel Xeon).", "a search of outer waters by a learned potential (OrbMol-v2, with a cheap continuum), 13 runs (45 to 61 atoms): 400 to 1,519 s each on 32 vCPUs (AMD EPYC, Intel Xeon).", "relaxation with outer waters by B3LYP-D4 in C-PCM water, in PySCF, 21 runs (45 to 58 atoms): 397 to 1,853 s each on 16 vCPUs (AMD EPYC, Intel Xeon).", "a search of outer waters by a learned potential (OrbMol-v2, with a cheap continuum), with a closed-shell stand-in for the centre, 10 runs (45 to 61 atoms): 612 to 2,271 s each on 32 vCPUs (AMD EPYC, Intel Xeon).", "def2-TZVPD single points in PySCF, in three functionals in SMD water, 11 runs (45 to 52 atoms): 759 to 1,201 s each on 16 vCPUs (AMD EPYC, Intel Xeon).", "vibrations with outer waters by B3LYP-D4 in C-PCM water, in PySCF, 13 runs (51 to 58 atoms): 1,195 to 2,392 s each on 32 vCPUs (AMD EPYC, Intel Xeon).", "a search by a learned potential (OrbMol-v2, with a cheap continuum), with single points by B3LYP-D4 in C-PCM water in PySCF (16 atoms): 232 s on 16 vCPUs (AMD EPYC).", "a search by a learned potential (OrbMol-v2, with a cheap continuum), with single points and forces by B3LYP-D4 in C-PCM water in PySCF, 2 runs (16 to 31 atoms): 139 to 836 s each on 16 vCPUs (AMD EPYC, Intel Xeon).", "relaxation of the likeliest forms by B3LYP-D4 in C-PCM water, in PySCF (28 atoms): 1,066 s on 16 vCPUs (AMD EPYC).", "def2-TZVPD single points in PySCF, in four functionals in SMD water, and in ωB97M-V also in C-PCM and a vacuum (25 atoms): 632 s on 8 vCPUs (AMD EPYC).", "def2-TZVPD single points in PySCF, in three functionals in SMD water, 2 runs (58 to 61 atoms): 1,046 to 1,317 s each on 32 vCPUs (AMD EPYC).", "relaxation with outer waters by B3LYP-D4 in C-PCM water, in PySCF, 2 runs (61 atoms): 662 to 1,785 s each on 32 vCPUs (AMD EPYC, Intel Xeon)."]}